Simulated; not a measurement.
{"formula": "MgSe", "space_group": "Fm-3m", "property": "point defect", "of": {"defect": "O on Se's site"}, "method": {"name": "r²SCAN supercell at one k-point, searched from several starting structures in PBEsol, corrected for its size, and set against HSE06's band edges", "program": "VASP 6.6.1, with our DFT code for the band edges and the permittivity, and pydefect 0.10.1 for the correction", "known_error": "This sort of defect wasn't checked systematically, but donors' levels deeper than 0.1 eV were 0.4 eV from measured ones on average, and anion vacancies' 0.6 eV; formation energies were 0.5 eV off for Schottky and Frenkel pairs, nearly all in halides, and a like calculation of neutral oxygen vacancies was 0.8 eV off."}, "notes": ["Aligned by the mean electrostatic potential, HSE06's valence-band top lies 0.32 eV below r²SCAN's, and its conduction-band bottom 0.11 eV below r²SCAN's, whose gap is 2.44 eV with the supercell's settings. Unless it is said below, a deep level stays put while those edges move, so its depth changes by that edge's shift.", "O₂ is taken as no richer than at 1000 K and 1 bar, and all else is at 0 K.", "An electron that might trap itself beside it wasn't sought. Only the nearest neighbours are listed, so longer bonds may be left out. HSE06 often makes so wide a gap too narrow, by a few tenths of an eV or, in the widest, by over 2 eV, so levels may lie further from one edge or both than is given, and one just inside the true gap may be missed. The edges' error also passes into the formation energies of charged states, and of those with a shallow or localised carrier.", "The remaining notes are on the crystal's structure and ground state.", "A real form can lie above another if it is made at high pressure or temperature. DFT can also misrank two forms, as r²SCAN puts rutile above anatase, and hcp Co above bcc.", "The gap in r²SCAN is typically 20 to 30% too narrow, by our tests."], "caution": "Some of these results are doubtful; see the notes after them.", "values": {"host_band_gap_eV": 2.66, "stable_charges": [0], "transition_levels": [], "formation_energy_with_fermi_level_at_valence_band_top_eV": {"+2": 2.16, "0": 1.71, "-1": 4.89}, "formation_energy_with_fermi_level_in_mid_gap_eV": 1.71, "growth_for_these_energies": {"favours_the_defect": "most", "chemical_potentials_from_elements_at_0_K_eV": {"O": -3.08, "Se": -0.06}, "in_equilibrium_with": ["solid MgO from the Materials Project"]}}, "structure": {"cell": {"a": 5.473}, "sites": [["Mg", "4a", 0, 0, 0], ["Se", "4b", 0.5, 0.5, 0.5]], "relaxed_in": "r²SCAN", "starting_structure": "a measured one from the Crystallography Open Database"}, "ground_state": {"method": "r²SCAN", "program": "our DFT code", "energy_above_hull_meV_per_atom": 11, "magnetic_order": "none"}, "notes_on_the_results": {"notes": ["Charges from +2 to −2 were calculated, in a supercell of 54 atoms whose images lie 11.6 Å apart. There, at one mean-value k-point, away from Γ, VASP relaxed 15 defect structures with PBEsol, and then, with r²SCAN, the best at each charge that the defect held. A relaxation stops, often at its first step in the second functional, once it is predicted to gain under 4 meV more in the first or 8 meV in the second, and that gain is counted. One that runs out of steps may have up to 50 meV left. The size correction (after Kumagai and Oba) uses a static permittivity of 17.2.", "The defect is neutral at every Fermi level, with no level in the gap. No positive state was found to be stable in the gap (though the crossing (+2/0) lies only 0.23 eV inside the valence band).", "At a charge of 0, it has 4 Mg at 2.10 Å, where Se had 6 Mg at 2.74 Å (of which 2 Mg are now 3.47 Å away), and lies 0.6 Å off the site, and 2 Mg atoms have moved 0.7 Å towards the defect's site.", "At a charge of +2 it or the atoms near it can rearrange, but the best such structure that was found misses being stable by 0.45 eV where it comes nearest: it has 1 Se at 1.89 Å and 2 Mg at 2.00 Å, where Se had 6 Mg at 2.74 Å (of which 4 Mg are now 3.68 to 4.87 Å away), and lies 2.2 Å off the site.", "With the Fermi level at the valence-band top, the formation energy is 8.51 eV at a charge of −2. By these runs that charge is never stable, and in a larger cell the defect may not keep it.", "The remaining notes are on the crystal's structure and ground state.", "The crystal lies 11 meV per atom above another structure of this formula, one from the Materials Project in space group P6_3mc."]}, "run_times": {"this_property": ["Our DFT code, r²SCAN single point (2 atoms, 6×6×6 k-mesh): 4 s on 4 vCPUs (AMD EPYC).", "Our DFT code, HSE06 single point with band energies (2 atoms, 6×6×6 k-mesh, bands at 1 k-point): 6 s on 16 vCPUs (AMD EPYC).", "Our DFT code, r²SCAN single point with band energies (2 atoms, 432 k-points, bands at 4 k-points): 6 s on 4 vCPUs (AMD EPYC).", "Our DFT code, r²SCAN DFPT Γ-point phonons, permittivity and Born charges with their ground state (2 atoms, 6×6×6 k-mesh, further k-points of its own for the field's response): 9 s on 4 vCPUs (Intel Xeon).", "pydefect, finite-size charge corrections, 20 runs: 2 to 5 s each on 4 vCPUs, summing to 61 s.", "Its runs, timed or not, include those on the perfect crystal, and any on an element, but not those behind its hull of competing phases."]}}